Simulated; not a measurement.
{"formula": "VCoAs", "space_group": "F-43m", "property": "optical response and colour of a metal", "method": {"name": "r²SCAN", "program": "dft", "known_error": "In our tests on 21 metals, its reflectance near 633 nm missed the measured one by 4 percentage points in the median, but by 19 to 28 in copper, TiN and AuAl₂, and in an earlier test by 38 in VN."}, "notes": ["The spectrum is that of independent particles, without local fields or spin–orbit coupling. The free electrons' damping isn't calculated, but taken as 0.1 eV. The transitions between bands are smeared by 0.1 eV, and their lifetimes, which would smooth peaks and dips, are left out.", "A reflectance is a flat surface's at normal incidence, and the colour is that of its mirror reflection in daylight. They and ε are means over polarisations. The film is free-standing and has that mean ε, and the sunlight is AM1.5G. The sphere is far smaller than the wavelength, and a value for a range is a mean over photon energy.", "These are the figures of the magnetic order that is given, and can change much with that order. The plasma energy and colour can be far off if the moments are false.", "The lowest plasmon is taken as the first energy at which ε₁ rises through zero with an ε₂ under 2, or under 5 if that zero is sharp. The strongest peak of energy loss can lie far higher. Over 8 eV ε₁ often grazes zero, so the plasmon can be many eV wide, and another zero could have counted. Its energy hasn't been tested against measurement.", "The remaining notes are on the crystal's structure and ground state.", "r²SCAN puts the magnetic metals Cr, Fe and Co too low in energy beside many of their compounds, so one that has been made can seem unstable, most of all where that element is among its competing phases.", "r²SCAN can give a metal moments that are too large, or that the real one lacks, and can choose the wrong order."], "caution": "The crystal's structure or ground state is in some doubt; see the notes after the results.", "structure": {"cell": {"a": 5.507}, "sites": [["V", "4a", 0, 0, 0], ["Co", "4c", 0.25, 0.25, 0.25], ["As", "4b", 0.5, 0.5, 0.5]], "relaxed_in": "r²SCAN", "starting_structure": "a calculated one from the Open Quantum Materials Database"}, "values": {"unscreened_plasma_energy_of_free_electrons_eV": 2.32, "lowest_plasmon_eV": 18.34, "interband_onset_eV": null, "reflectance_percent": {"450 nm": 51, "550 nm": 48, "633 nm": 46, "650 nm": 46}, "permittivity_at_633_nm": {"ε1": 19, "ε2": 15}, "interband_ε2": {"0.5 eV": 40, "0.75 eV": 16, "1 eV": 9.7, "1.25 eV": 8.2, "1.5 eV": 7.8, "2 eV": 15, "3 eV": 22, "5 eV": 7.2}, "colour_CIELAB": {"L*": 75, "a*": -1, "b*": -3, "C*": 4}, "sunlight_absorbed_by_an_opaque_piece_percent": 54, "daylight_through_a_10_nm_film_percent": 21, "absorption_of_a_small_sphere_in_water_um2_per_um3": {"400 to 700 nm": 6.9, "700 to 1350 nm": 3.8}, "mean_interband_ε2_from_800_to_2500_nm": 13}, "ground_state": {"method": "r²SCAN", "program": "dft", "energy_above_hull_meV_per_atom": 69, "magnetic_order": "ferrimagnetic"}, "notes_on_the_results": {"notes": ["The mean ε₁ first rises through zero at 0.85 eV, but with an ε₂ of 13 that is too damped to count as a plasmon. The lowest zero that is sharp, or has little loss, is the plasmon at 18.34 eV.", "Up to 8 eV, the mean ε₂ of the transitions between bands has local peaks of 27 at 3.3 eV and 9.0 at 6.0 eV. It is already over 1 at 0.3 eV, the lowest energy that is looked at, so no onset is given. A clear window, in which it stays under 1 just above the plasmon, is looked for only where the plasmon lies under 5 eV.", "Between 0.5 and 5 eV, a small sphere of it in water absorbs with its most prominent peak at 0.87 eV, where its cross-section for each volume is 6.7 μm² per μm³ and ε is 1.2 + 12i. By 5 eV that cross-section has risen further, to 75. The sphere's plasmon needs ε₁ near −3.5 and a small ε₂.", "The remaining notes are on the crystal's structure and ground state.", "The crystal lies 69 meV per atom above another structure of this formula, one from the Materials Project in space group Pnma."]}, "run_times": {"this_property": ["r²SCAN single point with independent-particle optics (3 atoms, 17×17×17 k-mesh, 48 bands, k·p interpolation between the k-points, spin-polarised): 79 s on 4 vCPUs (Intel Xeon)."]}}